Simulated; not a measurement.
{"series": "Guests put into the same voids of amorphous TaN, in which only the guest changes", "guest": "In", "host": "amorphous TaN", "what": "One extra In atom, put in turn into each cell's roomiest void and the roomiest that lies 4.5 Å or more from that, and the lowest way that was found out of the place in which it comes to rest. That can be the site of a host atom, which it has pushed away. These are single hops, often uphill or with neighbours moving too, and not a path across the film.", "method": "Plane-wave PAW DFT in our DFT code, in neutral cells at the host's own lattice, with a Gaussian smearing of 0.1 eV and no vibrational terms. r²SCAN relaxed the atoms to about 0.025 eV/Å, and ran climbing-image elastic bands to 0.06, at the one k-point (¼, ¼, ¼) and without the program's default test that a top has only one unstable direction. Its energies are single points with a search for lower electronic states, on a shifted 2×2×2 mesh, with a smooth cutoff centred on 510 eV, and are extrapolated to no smearing. PBEsol and RPBE have the same structures, scaled to the host's volume in that functional, with no relaxation or search of their own, so a very low barrier can come out negative. They start from r²SCAN's state, or for a foreign guest from V to Ni afresh, with a moment on it.", "search": "The learned potential PET-MAD-S 1.6 let the guest fall, up to six times, to any lower state that it found within 2 Å or behind a barrier under 0.3 eV. It then pulled it in up to 16 directions until it rested in a well 2 Å or more away, and relaxed up to six of those paths. r²SCAN ran up to four of the lowest. From r²SCAN's start, another learned potential then made bands to up to 32 points around the guest, and r²SCAN ran up to three of the lowest. Where r²SCAN met a lower start, both searches proposed again from there, for up to six rounds in all. r²SCAN's lowest band from the last start that moves the guest 1.8 Å or more is given, with any that ends in a well preferred. In 1 of the voids a like guest's result pointed to a much lower path or site, so its path, or its whole structure with this guest in its place, was tried too, with more rounds from any lower start. ", "definitions": "The solution energy is the cell's with the guest, less the host's and that of an atom of the guest's element. Where the host relaxed to a lower state once the guest was taken out, that state is the reference (host_settled_by_eV). The barrier is the path's top over its start, and the top over the element is the sum of those two. Any settling of the glass along the path counts in its top and end. Where the guest's resting place includes the chief moves of a still lower state, which the same cell reached once a guest was taken out in another run, that one is the reference (host_settled_in_another_run_by_eV). An element's reference is its crystal, relaxed in each functional: body-centred tetragonal In. A rate is (kT/h) exp(−barrier/kT), with that prefactor assumed, for a guest that is already at the start. It ignores the hop back, and so is no rate of diffusion. Neighbours lie within 0.45 Å of the sum of the two covalent radii. Charges and volumes are Bader's, and are null where the program warned of unstable basins at or beside the guest, and for Be, whose charges proved erratic. Moments are Hirshfeld's, and in a host that is otherwise no magnet a small one on the cell alone may be an artefact. atoms_near lists those within 3.6 Å of the guest, by their x, y and z from it in Å. band is at the one k-point, and gives each image's distance of the guest from its start in Å, and its energy in eV. Of the other bands, an unfinished one was usually stopped as too high, so its top is no saddle, and one to no well ends under 0.05 eV below its top. band's_warnings are the program's own codes. estimated_change_at_a_relaxed_volume_eV comes from the pressures and the bulk modulus, and isn't included in any value.", "lab_check": "This missed its check. It rests on three loose measurements of Cu's activation energy, with a mark of 25% on average. The last probably includes the energy of solution, and our mean top over the element is 58% under it. We found no value that we could use for amorphous Ta–N, Ta–Si–N, Ti–Si–N, W–N or a carbide. In 32 scored cases in metallic glasses the same barrier was on average 53% off, and too low in all. So these single hops' barriers and rates shouldn't be taken for those of long-range diffusion. No solution energy was checked.", "known_errors": "Sites differ, so in nitrides and carbides a case's mean solution energy has a standard error of about 0.24 eV (34% of its typical size), and its mean barrier one of 0.23 eV (18%). In other hosts those are 0.16 eV (26%) and 0.18 eV (16%). A missed path leaves a barrier too high, and a missed site leaves a solution energy too high and usually its barrier too low. A settling of the glass that no run exposed counts as binding, and leaves a solution energy too low. The later rounds of the search lowered the first round's top by over 0.1 eV in 161 of 791 voids. In 5% of hops the motion across the top is chiefly the host's, so the barrier of the guest's own step may differ. In 15 cases, a search twice as hard from another seed moved 90 solution energies by a mean of 0.24 eV (31% of their mean size): 22 down and 14 up by over 0.1 eV, and at worst by 2.0. It moved 88 barriers by a mean of 0.29 eV (22% of their mean size): 22 down and 24 up by over 0.1 eV, and at worst by 2.5. It moved those 15 cases' mean barriers by a mean of 0.16 eV (12% of their mean size). Going from the one k-point to the mesh moved 1309 barriers of voids and vacancies by a mean of 0.05 eV (5% of their mean size), and a 3×3×3 mesh then moved 16 voids' barriers by a mean of 0.02 eV (1% of their mean size). VASP's r²SCAN, on the same structures, differed from 23 barriers by a mean of 0.005 eV (0.5% of their mean size). The test of a top's order left 13 voids' barriers unchanged, 12 of them in metallic glasses. Three more, in trial cells of nitrides, gave no comparison, as the repeat found a lower start. No larger cell was tried.", "the_host": {"cells": "3 periodic cells with no surface, chosen from four or five for a low energy and no strong Bragg peak, though so small a cell can be partly ordered or demixed. Learned potentials quenched them from the melt (NEP89, under 1 GPa, at about 600 K/ps; PET-MAD-S 1.6 at about 300 K/ps), with springs to keep hot anions from pairing. The learned PET-MAD-S 1.6 annealed each briefly and kept whichever of 430 or more local disturbances, swaps of unlike atoms among them, lowered it, and r²SCAN relaxed it to about zero stress. Such a glass can still settle further, and a deposited film can be more porous, less pure or crystalline.", "atoms_in_a_cell": {"N": 56, "Ta": 56}, "in_r²SCAN_without_spin": {"density_g_cm3": 13.41, "one_cell's_rough_bulk_modulus_GPa": 250, "states_at_the_Fermi_level_per_eV_and_atom": 0.26, "mean_Bader_charges_e": {"N": -1.7, "Ta": 1.7}}}, "over_the_voids": {"solution_energy_eV": {"count": 6, "mean": {"r²SCAN": 2.0, "PBEsol": 1.64, "RPBE": 2.19}, "r²SCAN's_range": [1.02, 3.01], "r²SCAN's_standard_error": 0.28, "methods'_agreement_beyond_0.05_eV": {"on_each_member's_sign": {"agree": 6, "disagree": 0}, "on_each_pair's_order": {"agree": 12, "disagree": 3}}}, "barrier_eV": {"count": 5, "mean": {"r²SCAN": 3.36, "PBEsol": 3.51, "RPBE": 3.06}, "r²SCAN's_range": [1.23, 5.44], "r²SCAN's_standard_error": 0.72, "methods'_agreement_beyond_0.05_eV": {"on_each_member's_sign": {"agree": 5, "disagree": 0}, "on_each_pair's_order": {"agree": 9, "disagree": 0, "too_close_to_tell": 1}}}, "top_over_the_element_eV": {"count": 5, "mean": {"r²SCAN": 5.32, "PBEsol": 5.12, "RPBE": 5.27}, "r²SCAN's_range": [4.24, 6.96], "r²SCAN's_standard_error": 0.51, "methods'_agreement_beyond_0.05_eV": {"on_each_member's_sign": {"agree": 5, "disagree": 0}, "on_each_pair's_order": {"agree": 10, "disagree": 0}}}}, "voids": [{"cell": 1, "no_barrier": "The search confirmed no path to another well. That sets no bound on its barrier.", "solution_energy_eV": {"r²SCAN": 2.22, "PBEsol": 1.78, "RPBE": 2.12}, "host_settled_in_another_run_by_eV": {"r²SCAN": 0.23}, "in_r²SCAN": {"start's_distance_from_the_void_Å": 1.6, "at_the_start": {"neighbours": {"N": {"count": 1, "shortest_Å": 2.23, "mean_Å": 2.23}, "Ta": {"count": 6, "shortest_Å": 2.89, "mean_Å": 3.2}}, "charge_e": 0.28, "volume_Å³": 23.4, "moment_μB": 0.0, "atoms_near": "N 0.87 1.51 1.39; Ta 2.18 -1.79 -0.61; N -0.26 0.59 -2.92; Ta -1.62 -1.01 -2.42; Ta -3.05 0.39 -0.43; Ta -0.02 0.63 3.08; N -2.02 2.38 -0.61; N 0.62 -2.23 -2.30; N 1.28 -1.07 2.92; N -1.59 1.86 2.36; N 0.95 -3.25 0.62; Ta 2.75 0.21 2.13; Ta 1.58 -0.46 -3.09; N -3.27 -1.09 1.04"}, "host_atoms_displaced_over_1_Å_at_the_start": {"N": 2, "Ta": 1}, "rise_in_the_cell's_pressure_on_insertion_GPa": 3.5, "estimated_change_at_a_relaxed_volume_eV": {"solution_energy": -0.24}}}, {"cell": 1, "solution_energy_eV": {"r²SCAN": 1.02, "PBEsol": 0.7, "RPBE": 1.45}, "barrier_eV": {"r²SCAN": 3.92, "PBEsol": 4.13, "RPBE": 3.56}, "top_over_the_element_eV": {"r²SCAN": 4.94, "PBEsol": 4.82, "RPBE": 5.02}, "end_over_start_eV": {"r²SCAN": 3.46, "PBEsol": 3.78, "RPBE": 3.27}, "log10_of_the_hop's_rate_per_s": {"100 °C": {"r²SCAN": -40.1, "PBEsol": -42.8, "RPBE": -35.3, "spread": 7.5}, "400 °C": {"r²SCAN": -16.2, "PBEsol": -17.7, "RPBE": -13.5, "spread": 4.2}}, "host_settled_in_another_run_by_eV": {"r²SCAN": 0.46}, "in_r²SCAN": {"start's_distance_from_the_void_Å": 0.4, "at_the_start": {"neighbours": {"N": {"count": 1, "shortest_Å": 2.33, "mean_Å": 2.33}, "Ta": {"count": 10, "shortest_Å": 2.7, "mean_Å": 3.13}}, "charge_e": -0.13, "volume_Å³": 20.5, "moment_μB": 0.0, "atoms_near": "N 2.22 -0.65 0.29; Ta 0.06 2.66 -0.46; Ta -2.22 -1.27 -1.19; N -1.95 2.19 0.27; Ta 1.58 -1.32 2.21; Ta -0.18 0.12 -3.03; Ta -1.40 -1.17 2.47; N -0.07 -2.56 1.74; Ta 0.77 1.50 2.68; Ta 2.89 1.28 0.48; Ta 2.51 -1.08 -1.70; N -2.58 -1.91 0.70; Ta -2.71 1.61 -1.53; N 1.62 2.94 1.10; Ta -2.10 1.85 2.20"}, "host_atoms_displaced_over_1_Å_at_the_start": {"N": 4}, "rise_in_the_cell's_pressure_on_insertion_GPa": 0.69, "estimated_change_at_a_relaxed_volume_eV": {"solution_energy": -0.04, "barrier": -0.24}, "at_the_top": {"neighbours": {"N": {"count": 2, "shortest_Å": 2.19, "mean_Å": 2.24}, "Ta": {"count": 7, "shortest_Å": 2.71, "mean_Å": 3.08}}, "charge_e": 0.37, "volume_Å³": 20.7, "moment_μB": 0.0, "atoms_near": "N -0.88 -1.93 0.54; N -1.92 0.61 -1.07; Ta 2.41 1.24 -0.06; Ta 0.41 -1.64 2.29; Ta -0.53 2.52 -1.34; N 2.34 -1.68 -0.40; Ta -2.62 1.29 0.71; N 2.07 1.45 1.90; Ta -2.82 -1.35 -0.80; N 0.04 -1.09 -3.16; N 1.72 2.30 -1.72; Ta -1.56 0.13 -3.05; Ta -2.35 -1.46 2.09"}, "moving_most_across_the_top": "the guest", "at_the_end": {"neighbours": {"N": {"count": 4, "shortest_Å": 2.21, "mean_Å": 2.32}, "Ta": {"count": 6, "shortest_Å": 2.76, "mean_Å": 3.19}}, "charge_e": 0.88, "volume_Å³": 17.8, "moment_μB": 0.0}, "jump_Å": 3.69, "neighbours_left_behind": 9, "other_atoms_that_moved_over_1_Å": ["Ta 3.0", "N 1.3", "N 1.2"], "band": [[0.0, 0.0], [0.1, 0.28], [0.1, 1.29], [0.1, 2.31], [0.2, 3.56], [0.1, 2.56], [0.1, 1.49], [0.1, 1.73], [1.5, 3.42], [2.8, 4.03], [3.7, 3.54]], "other_bands'_tops_eV": ["6.00", "6.93 (unfinished)", "7.27 (unfinished)"], "proposed_paths_that_gave_no_band": 1, "moved_with_spin": false, "rise_in_the_cell's_pressure_from_start_to_top_GPa": 2.29}}, {"cell": 2, "solution_energy_eV": {"r²SCAN": 1.51, "PBEsol": 1.06, "RPBE": 1.71}, "barrier_eV": {"r²SCAN": 5.44, "PBEsol": 5.31, "RPBE": 5.04}, "top_over_the_element_eV": {"r²SCAN": 6.96, "PBEsol": 6.37, "RPBE": 6.75}, "end_over_start_eV": {"r²SCAN": 0.74, "PBEsol": 1.22, "RPBE": 0.74}, "log10_of_the_hop's_rate_per_s": {"100 °C": {"r²SCAN": -60.6, "PBEsol": -58.8, "RPBE": -55.2, "spread": 5.4}, "400 °C": {"r²SCAN": -27.6, "PBEsol": -26.6, "RPBE": -24.6, "spread": 3.0}}, "in_r²SCAN": {"start's_distance_from_the_void_Å": 2.4, "at_the_start": {"neighbours": {"N": {"count": 1, "shortest_Å": 2.29, "mean_Å": 2.29}, "Ta": {"count": 9, "shortest_Å": 2.69, "mean_Å": 3.17}}, "charge_e": 0.26, "volume_Å³": 19.8, "moment_μB": 0.0, "atoms_near": "N -0.91 -1.79 -1.10; N -2.09 -0.45 1.48; Ta 2.22 -1.51 0.14; Ta -2.37 1.38 0.35; N 1.89 -0.67 -1.98; Ta 0.25 2.77 -0.79; N 2.33 -0.36 1.93; N 1.95 2.37 0.29; Ta -2.82 -1.64 -0.11; N -1.80 2.36 -1.39; Ta 2.50 1.26 -1.78; Ta -1.31 0.67 3.01; Ta 0.90 -1.66 2.78; Ta -0.47 -3.32 0.22; N 0.32 1.87 2.89; Ta 0.74 -2.51 -2.32; N -0.84 3.34 0.77; N 1.23 -3.11 1.30"}, "host_atoms_displaced_over_1_Å_at_the_start": {"N": 1, "Ta": 1}, "rise_in_the_cell's_pressure_on_insertion_GPa": 2.66, "estimated_change_at_a_relaxed_volume_eV": {"solution_energy": -0.13, "barrier": -0.53}, "at_the_top": {"neighbours": {"N": {"count": 2, "shortest_Å": 2.16, "mean_Å": 2.24}, "Ta": {"count": 5, "shortest_Å": 2.63, "mean_Å": 2.79}}, "charge_e": 0.25, "volume_Å³": 19.7, "moment_μB": 0.0, "atoms_near": "N -0.94 -1.91 0.39; N 0.12 0.33 -2.29; Ta 0.42 2.29 -1.23; Ta 0.75 -1.74 1.84; Ta 1.51 1.42 1.71; Ta -0.36 -1.78 -2.06; N -0.08 2.74 0.91; N -1.57 2.26 -1.60; Ta -2.11 2.43 0.31; N -0.03 1.20 3.14; N 2.05 -0.34 2.79; N -2.40 -1.14 -2.28; N 1.74 -1.69 -2.65"}, "moving_most_across_the_top": "the guest", "at_the_end": {"neighbours": {"N": {"count": 2, "shortest_Å": 2.53, "mean_Å": 2.55}, "Ta": {"count": 8, "shortest_Å": 2.77, "mean_Å": 3.05}}, "charge_e": 0.18, "volume_Å³": 19.0, "moment_μB": 0.0}, "jump_Å": 4.51, "neighbours_left_behind": 7, "other_atoms_that_moved_over_1_Å": ["N 2.5", "Ta 1.7", "N 1.4"], "band": [[0.0, 0.0], [0.4, 1.53], [0.5, 1.01], [0.7, 0.53], [1.0, 1.74], [2.1, 3.54], [3.1, 5.42], [4.3, 4.5], [4.5, 3.04], [4.7, 1.72], [4.5, 0.73]], "other_bands'_tops_eV": ["8.36 (unfinished)"], "moved_with_spin": false, "rise_in_the_cell's_pressure_from_start_to_top_GPa": 3.46}}, {"cell": 2, "solution_energy_eV": {"r²SCAN": 2.11, "PBEsol": 1.78, "RPBE": 2.41}, "barrier_eV": {"r²SCAN": 2.33, "PBEsol": 2.6, "RPBE": 2.15}, "top_over_the_element_eV": {"r²SCAN": 4.44, "PBEsol": 4.38, "RPBE": 4.56}, "end_over_start_eV": {"r²SCAN": 1.85, "PBEsol": 2.04, "RPBE": 1.76}, "log10_of_the_hop's_rate_per_s": {"100 °C": {"r²SCAN": -18.6, "PBEsol": -22.2, "RPBE": -16.1, "spread": 6.1}, "400 °C": {"r²SCAN": -4.3, "PBEsol": -6.3, "RPBE": -2.9, "spread": 3.4}}, "in_r²SCAN": {"start's_distance_from_the_void_Å": 1.3, "at_the_start": {"neighbours": {"N": {"count": 2, "shortest_Å": 2.11, "mean_Å": 2.19}, "Ta": {"count": 9, "shortest_Å": 2.89, "mean_Å": 3.26}}, "charge_e": 0.81, "volume_Å³": 17.2, "moment_μB": 0.0, "atoms_near": "N -1.99 0.48 0.50; N 0.11 1.48 -1.73; N 1.72 2.12 0.48; N 0.95 -2.62 0.01; N -0.58 -1.40 -2.39; Ta 2.01 -1.43 -1.50; N -1.11 -0.63 2.60; Ta 0.05 3.09 -0.49; Ta -0.86 -2.87 -1.01; Ta 2.19 1.59 -1.68; Ta -0.32 -2.54 1.89; Ta -2.82 -1.25 1.28; N 1.67 0.65 2.82; Ta 3.12 0.73 1.26; Ta -2.02 1.41 2.43; Ta 0.22 0.20 -3.49; N -0.59 3.11 1.56; N 3.43 -0.95 0.02; N -2.43 0.69 -2.56"}, "host_atoms_displaced_over_1_Å_at_the_start": {"Ta": 1}, "rise_in_the_cell's_pressure_on_insertion_GPa": 1.5, "estimated_change_at_a_relaxed_volume_eV": {"solution_energy": -0.05, "barrier": -0.28}, "at_the_top": {"neighbours": {"N": {"count": 3, "shortest_Å": 2.2, "mean_Å": 2.35}, "Ta": {"count": 9, "shortest_Å": 2.85, "mean_Å": 3.1}}, "charge_e": 0.59, "volume_Å³": 17.2, "moment_μB": 0.0, "atoms_near": "N -0.73 -0.68 1.96; N -2.16 -0.05 -0.88; N 0.10 -1.38 -2.10; N 1.98 0.68 1.79; Ta 2.44 1.47 0.04; Ta -2.47 -1.23 0.80; Ta 1.14 0.21 -2.64; Ta 2.40 -1.66 0.10; Ta -1.39 1.76 -1.93; N 2.81 -0.07 -1.18; Ta 0.08 -2.77 1.41; N -1.29 3.03 -0.26; Ta 0.87 -0.51 3.22; Ta -1.93 -1.42 -2.44; Ta 0.73 3.41 -0.02"}, "moving_most_across_the_top": "N, 2.5 Å from the guest", "at_the_end": {"neighbours": {"N": {"count": 2, "shortest_Å": 2.17, "mean_Å": 2.29}, "Ta": {"count": 8, "shortest_Å": 2.79, "mean_Å": 3.05}}, "charge_e": 0.46, "volume_Å³": 18.4, "moment_μB": 0.0}, "jump_Å": 2.53, "neighbours_left_behind": 7, "other_atoms_that_moved_over_1_Å": ["Ta 2.6", "N 1.4"], "band": [[0.0, 0.0], [0.1, 0.79], [0.3, 1.82], [0.3, 1.18], [0.4, 1.15], [0.7, 1.43], [1.6, 1.96], [2.5, 2.09], [2.6, 2.35], [2.6, 1.99], [2.5, 1.86]], "other_bands'_tops_eV": ["3.73 (unfinished)", "5.17 (unfinished)"], "moved_with_spin": false, "rise_in_the_cell's_pressure_from_start_to_top_GPa": 2.77}}, {"cell": 3, "solution_energy_eV": {"r²SCAN": 3.01, "PBEsol": 2.54, "RPBE": 3.17}, "barrier_eV": {"r²SCAN": 1.23, "PBEsol": 1.62, "RPBE": 0.99}, "top_over_the_element_eV": {"r²SCAN": 4.24, "PBEsol": 4.16, "RPBE": 4.17}, "end_over_start_eV": {"r²SCAN": 0.72, "PBEsol": 1.13, "RPBE": 0.55}, "log10_of_the_hop's_rate_per_s": {"100 °C": {"r²SCAN": -3.7, "PBEsol": -9.0, "RPBE": -0.5, "spread": 8.5}, "400 °C": {"r²SCAN": 4.0, "PBEsol": 1.0, "RPBE": 5.7, "spread": 4.7}}, "in_r²SCAN": {"start's_distance_from_the_void_Å": 1.0, "at_the_start": {"neighbours": {"N": {"count": 1, "shortest_Å": 2.28, "mean_Å": 2.28}, "Ta": {"count": 8, "shortest_Å": 2.79, "mean_Å": 2.98}}, "charge_e": 0.39, "volume_Å³": 17.5, "moment_μB": 0.0, "atoms_near": "N -0.98 -1.30 -1.60; N 2.27 0.30 -1.41; N 1.89 -0.27 1.92; N -1.84 0.90 1.79; N -1.88 1.72 -1.06; Ta 2.57 -1.08 0.18; Ta -0.06 0.53 2.77; Ta -1.16 2.48 0.76; N 0.76 2.44 1.37; Ta -0.51 -2.89 -0.01; Ta 1.11 -1.31 -2.38; Ta -1.11 0.65 -2.68; Ta 0.71 -1.97 2.35; N -2.31 -2.29 0.82; Ta -2.97 -1.37 -1.00; N -1.14 -1.24 3.13"}, "host_atoms_displaced_over_1_Å_at_the_start": {"N": 1}, "rise_in_the_cell's_pressure_on_insertion_GPa": 2.07, "estimated_change_at_a_relaxed_volume_eV": {"solution_energy": -0.08, "barrier": -0.28}, "at_the_top": {"neighbours": {"N": {"count": 1, "shortest_Å": 2.24, "mean_Å": 2.24}, "Ta": {"count": 8, "shortest_Å": 2.57, "mean_Å": 2.92}}, "charge_e": 0.02, "volume_Å³": 19.1, "moment_μB": 0.0, "atoms_near": "N 1.31 1.17 1.39; Ta -1.75 -1.64 -0.92; Ta 2.21 1.37 -0.41; N 0.07 -1.32 -2.44; N -1.51 0.59 2.26; Ta 0.41 -0.04 2.84; N -2.87 -0.35 0.01; Ta 0.64 0.83 -2.76; Ta -0.38 2.42 1.68; Ta 1.64 -2.21 -1.36; Ta 0.61 -2.72 1.29; N -1.47 0.95 -2.53; Ta -2.16 -1.44 1.89; N -0.23 -3.16 -0.57; N 2.06 -1.32 2.27; N 3.22 -0.85 -0.90; N -2.19 2.69 0.74; N -0.35 -1.95 2.95"}, "moving_most_across_the_top": "the guest", "at_the_end": {"neighbours": {"N": {"count": 1, "shortest_Å": 2.13, "mean_Å": 2.13}, "Ta": {"count": 8, "shortest_Å": 2.59, "mean_Å": 2.93}}, "charge_e": -0.14, "volume_Å³": 19.4, "moment_μB": 0.0}, "jump_Å": 2.57, "neighbours_left_behind": 4, "other_atoms_that_moved_over_1_Å": ["Ta 1.3", "Ta 1.1"], "band": [[0.0, 0.0], [0.0, 0.18], [0.0, 0.6], [0.0, 0.23], [0.1, 0.58], [0.1, 0.72], [0.5, 0.81], [1.4, 1.24], [2.1, 1.34], [2.5, 0.79], [2.6, 0.95]], "band's_warnings": ["neb_end_point"], "other_bands'_tops_eV": ["2.03", "2.03", "1.79 (unfinished)", "2.96 (unfinished)", "4.44 (unfinished)"], "proposed_paths_that_gave_no_band": 2, "moved_with_spin": false, "rise_in_the_cell's_pressure_from_start_to_top_GPa": 2.45}}, {"cell": 3, "solution_energy_eV": {"r²SCAN": 2.15, "PBEsol": 1.97, "RPBE": 2.29}, "barrier_eV": {"r²SCAN": 3.85, "PBEsol": 3.9, "RPBE": 3.55}, "top_over_the_element_eV": {"r²SCAN": 6.0, "PBEsol": 5.87, "RPBE": 5.84}, "end_over_start_eV": {"r²SCAN": 2.96, "PBEsol": 3.02, "RPBE": 2.55}, "log10_of_the_hop's_rate_per_s": {"100 °C": {"r²SCAN": -39.2, "PBEsol": -39.8, "RPBE": -35.1, "spread": 4.7}, "400 °C": {"r²SCAN": -15.7, "PBEsol": -16.1, "RPBE": -13.4, "spread": 2.7}}, "host_settled_in_another_run_by_eV": {"r²SCAN": 0.38}, "in_r²SCAN": {"start's_distance_from_the_void_Å": 0.9, "at_the_start": {"neighbours": {"N": {"count": 2, "shortest_Å": 2.33, "mean_Å": 2.37}, "Ta": {"count": 9, "shortest_Å": 2.79, "mean_Å": 3.03}}, "charge_e": 0.01, "volume_Å³": 18.6, "moment_μB": 0.0, "atoms_near": "N -0.04 1.12 -2.04; N -1.29 -1.30 1.58; Ta -0.67 2.66 -0.52; Ta 0.82 1.83 1.97; Ta -0.36 -1.03 -2.64; Ta -2.29 -1.76 -0.11; Ta 0.38 -0.86 2.80; N 1.07 -2.53 1.14; N 2.85 0.45 -0.72; Ta 2.66 -1.29 0.53; Ta -2.08 0.82 2.02; N 1.30 -2.04 -1.88; N -1.38 -2.51 -1.65; Ta 1.64 2.32 -1.90; Ta 0.27 -3.44 -0.69"}, "host_atoms_displaced_over_1_Å_at_the_start": {"N": 4, "Ta": 1}, "rise_in_the_cell's_pressure_on_insertion_GPa": 3.31, "estimated_change_at_a_relaxed_volume_eV": {"solution_energy": -0.23, "barrier": -0.37}, "at_the_top": {"neighbours": {"N": {"count": 2, "shortest_Å": 2.18, "mean_Å": 2.18}, "Ta": {"count": 7, "shortest_Å": 2.62, "mean_Å": 2.89}}, "charge_e": 0.09, "volume_Å³": 18.7, "moment_μB": 0.0, "atoms_near": "N 2.10 0.54 0.19; N -0.47 1.94 0.87; Ta -2.24 0.18 1.35; Ta -0.71 -1.42 -2.12; Ta 2.32 -1.50 -0.70; N 1.65 -0.38 -2.32; Ta 1.76 1.75 -1.54; Ta -0.19 -2.28 1.89; N 1.32 -2.60 0.68; Ta 1.54 2.04 1.71; Ta -1.97 2.40 -0.56; N -2.31 -1.75 2.02; N -0.97 -3.42 -0.18"}, "moving_most_across_the_top": "the guest", "at_the_end": {"neighbours": {"N": {"count": 2, "shortest_Å": 2.39, "mean_Å": 2.47}, "Ta": {"count": 7, "shortest_Å": 2.6, "mean_Å": 2.92}}, "charge_e": -0.07, "volume_Å³": 19.0, "moment_μB": 0.0}, "jump_Å": 4.12, "neighbours_left_behind": 9, "other_atoms_that_moved_over_1_Å": ["N 2.4", "Ta 1.3"], "band": [[0.0, 0.0], [0.0, 0.49], [0.1, 1.35], [0.1, 2.36], [0.1, 2.26], [0.4, 2.28], [1.6, 3.43], [2.6, 3.8], [3.2, 3.88], [4.0, 3.23], [4.1, 3.05]], "other_bands'_tops_eV": ["4.24 (unfinished)", "4.81 (unfinished)", "5.09 (unfinished)", "5.95 (unfinished)"], "moved_with_spin": false, "rise_in_the_cell's_pressure_from_start_to_top_GPa": 2.25}}], "run_times": ["a search for paths on the learned potential PET-MAD-S 1.6 (113 atoms): 3,681 s on 16 vCPUs (AMD EPYC).", "r²SCAN relaxations and elastic bands in our DFT code, for a guest in a void, 12 runs (113 atoms): 11 to 188 s each on one H200.", "searches for saddles and their ends with a learned potential, and not DFT, 6 runs (113 atoms): 29 to 127 s each on one shared H100.", "a search for paths on the learned potential PET-MAD-S 1.6, 2 runs (113 atoms): 1,113 to 2,566 s each on 4 vCPUs (AMD EPYC).", "searches for lower electronic states, and single points in r²SCAN, PBEsol and RPBE, in our DFT code, 6 runs (112 to 113 atoms): 43 to 114 s each on one H200.", "r²SCAN relaxations and elastic bands in our DFT code, for a guest in a void, 2 runs (113 atoms): 31 to 60 s each on one H100.", "searches for lower electronic states, and single points in r²SCAN, PBEsol and RPBE, in our DFT code, 3 runs (112 to 113 atoms): 44 to 123 s each on one H100.", "r²SCAN relaxation of an element's crystal in our DFT code (1 atoms): 19 s on 8 vCPUs (AMD EPYC).", "PBEsol relaxation of an element's crystal in our DFT code (1 atoms): 16 s on 8 vCPUs (AMD EPYC).", "RPBE relaxation of an element's crystal in our DFT code (1 atoms): 20 s on 8 vCPUs (AMD EPYC)."]}